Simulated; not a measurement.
{"formula": "Li3PO4", "space_group": "Pmn2_1", "property": "relaxed structure and formation energy", "method": {"name": "r²SCAN", "program": "dft", "known_error": "On oxides and halides in our tests, it missed measured formation enthalpies by 0.07 eV per atom and volumes by 1% on average. Its competing phases and elements may have used any of our builds. Put on one zero, their energies agreed within 0.13 meV per atom in nine of ten, but about one magnetic run in fifty ended in another state."}, "notes": ["A learned potential took the relaxation's first steps, and DFT finished it. No distortion of lower symmetry was looked for, except any that an order of spins or orbitals brings, so the crystal may be unstable against one.", "The hull is built from a list of measured and predicted phases of these elements, in the same method. Most of those were relaxed by a learned potential and then loosely by DFT, which in a few left the potential's cell as it was.", "A label such as Li1 counts that element's sites, in the structure's order.", "The formation energy is relative to bcc Li, black P (measured enthalpies usually start from red P or else from white P, which lies higher) and O₂ molecules.", "The gap in r²SCAN is typically 20 to 30% too narrow, by our tests."], "structure": {"cell": {"a": 6.086, "b": 5.213, "c": 4.83}, "sites": [["Li", "2a", 0, 0.1581, 0], ["Li", "4b", 0.2473, 0.3272, 0.5009], ["P", "2a", 0, 0.8254, 0.509], ["O", "2a", 0, 0.1065, 0.4072], ["O", "2a", 0, 0.8198, 0.8285], ["O", "4b", 0.2082, 0.6865, 0.4026]], "relaxed_in": "r²SCAN", "before_relaxation": {"source": "a measured one from the Crystallography Open Database", "space_group": "Pmn2_1", "cell": {"a": 6.115, "b": 5.239, "c": 4.855}, "sites": [["Li", "2a", 0, 0.1572, 0], ["Li", "4b", 0.2481, 0.3277, 0.4967], ["P", "2a", 0, 0.8243, 0.5107], ["O", "2a", 0, 0.1052, 0.4111], ["O", "2a", 0, 0.8186, 0.8279], ["O", "4b", 0.2078, 0.6868, 0.4068]]}}, "values": {"formation_energy_eV_per_atom": -2.588, "energy_above_hull_meV_per_atom": 0, "cohesive_energy_eV_per_atom": 5.02, "band_gap_eV": 6.83, "gap_is_direct": false, "least_direct_gap_eV": 6.94, "density_g_per_cm3": 2.51, "volume_Å3_per_atom": 9.58, "magnetic_order": "none", "dimensions_of_bonding": 3, "is_polar": true, "nearest_neighbours_Å": {"P–O": 1.54, "Li–O": 1.91}, "neighbours": {"Li1": "4 O (1 at 1.95, 1 at 1.99 and 2 at 2.01 Å) [LiO₄ tetrahedron, angles 105 to 124°]", "Li2": "4 O (1 at 1.91, 2 at 1.95 and 1 at 1.96 Å) [LiO₄ tetrahedron, angles 106 to 115°]", "P": "4 O (1 at 1.54 and 3 at 1.55 Å)", "O1": "1 P at 1.55 Å and 3 Li (2 at 1.95 and 1 at 1.99 Å)", "O2": "1 P at 1.54 Å and 3 Li (2 at 1.91 and 1 at 1.95 Å)", "O3": "1 P at 1.55 Å and 3 Li (1 at 1.95, 1 at 1.96 and 1 at 2.01 Å)"}, "shortest_distances_of_other_pairs_Å": {"Li–Li": 2.96}, "lowest_mixture_of_other_formulas": [{"formula": "Li4P2O7", "space_group": "P2_1/c", "share_of_atoms": 0.812, "formation_energy_eV_per_atom": -2.542, "structure_is_from": "the Materials Project"}, {"formula": "Li2O", "space_group": "Fm-3m", "share_of_atoms": 0.188, "formation_energy_eV_per_atom": -1.982, "structure_is_from": "the Materials Project"}], "energy_above_that_mixture_meV_per_atom": -151}, "measured": ["Measured at an unlisted temperature: a = 6.115 Å, b = 5.239 Å and c = 4.855 Å (Keffer et al., Inorganic Chemistry, 1967; COD 9012500). The relaxed volume is 1.5% smaller. In the measured cell, the relaxed fractional coordinates put every atom within 0.03 Å of its measured place.", "The measured enthalpy of formation is −2.715 eV per atom, from white phosphorus, at 298 K, taken here to be of the form with space group Pmn2_1 (assessed by Wagman et al., NBS Technical Note 270-8, 1981). White phosphorus lies well above the black form that is calculated.", "The measured isotropic chemical shift of its P atoms is 9.6 ppm, relative to 85% H₃PO₄, by magic-angle-spinning NMR, on a crystalline sputtering target (Marple et al., arXiv:2006.14081, 2020).", "A measured enthalpy of formation is usually for about 298 K, and from the elements in their standard states. It includes zero-point motion and the heat that the compound and its elements take up from 0 K, which a calculated formation energy leaves out.", "Measured on Li3PO4 (γ, Pnma): band gap 8.0 eV (single crystal).", "Measured: density 2.48 g/cm³ (lithiophosphate, X-ray).", "Measured: density 2.46 g/cm³ (lithiophosphate, measured specific gravity).", "Measured: formation enthalpy -2096 kJ/mol (powder, 298.15 K, evaluated thermochemical data).", "Measured: formation enthalpy -2.715 eV/atom (powder, 298.15 K, evaluated thermochemical data).", "Measured on Li3PO4 (Pnma): optical gap 8.37 eV (single crystal, 78 K, optical absorption edge at K = 100 cm-1).", "Measured on Li3PO4 (Pnma): optical gap 8.16 eV (single crystal, 293 K, optical absorption edge at K = 100 cm-1).", "Measured: volume 9.72 Å³/atom (diffraction)."], "notes_on_the_results": {"notes": ["Through its 4 O, each Li shares corners with 8 Li (Li–O–Li 97 to 107°) and 4 P. Through its 4 O, P shares corners with 12 Li.", "Another structure of this formula, a measured one (COD 9012204) in space group Pnma, lies 3 meV per atom above the crystal, which counts as a tie, and its volume is about 2% larger.", "The relaxed crystal is itself among the listed phases, one from the Materials Project, and the Materials Project or the COD lists a sample in its space group.", "No moments survive from a start with parallel spins.", "The band gap is indirect, from the zone-boundary point k = (0, 0.5, 0) to Γ. The least direct gap lies at Γ. Here k is in the reciprocal axes of the conventional cell."]}, "run_times": {"relaxation_and_ground_state": ["r²SCAN single point, 2 runs (16 atoms): 10 s (72 k-points, spin-polarised) and 40 s (240 k-points) on 4 vCPUs.", "r²SCAN relaxation (16 atoms, 72 k-points, 5 steps): 11 s on 4 vCPUs (Intel Xeon 6975P-C).", "r²SCAN single point with band energies (16 atoms, 72 k-points, bands at 102 k-points): 13 s on 16 vCPUs (AMD EPYC).", "r²SCAN single point with band energies (16 atoms, 72 k-points, bands at 15 k-points): 6 s on 4 vCPUs (AMD EPYC 9R45).", "Together these used 7.9 vCPU-minutes."]}}